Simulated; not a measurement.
{"formula": "Zn2SeS", "space_group": "P3m1", "property": "point defect", "of": {"defect": "S on Zn's site", "site": ["Zn", "1b", "1/3", "2/3", 0.4775]}, "method": {"name": "r²SCAN supercell at one k-point, searched from several starting structures in PBEsol, corrected for its size, and set against HSE06's band edges", "program": "VASP 6.6.1, with our DFT code for the band edges and the permittivity, and pydefect 0.10.1 for the correction", "known_error": "This sort of defect wasn't checked systematically, but donors' levels deeper than 0.1 eV were 0.4 eV from measured ones on average, and anion vacancies' 0.6 eV, and localised holes were up to 0.8 eV too deep; formation energies were 0.5 eV off for Schottky and Frenkel pairs, nearly all in halides, and a like calculation of neutral oxygen vacancies was 0.8 eV off."}, "notes": ["The remaining notes are on the crystal's structure and ground state.", "The gap in r²SCAN is typically 20 to 30% too narrow, by our tests."], "caution": "Some of these results are doubtful; see the notes after them.", "values": {"host_band_gap_eV": 2.66, "stable_charges": [0, -1, -2], "further_charges_may_be_stable": true, "transition_levels": [{"charges": "0/-1", "above_valence_band_eV": null, "below_conduction_band_eV": null}, {"charges": "-1/-2", "above_valence_band_eV": 1.89, "below_conduction_band_eV": 0.77, "kind": "hole localised at the defect"}], "formation_energy_with_fermi_level_at_valence_band_top_eV": {"0": 2.57, "-1": 3.64, "-2": 5.53}, "formation_energy_with_fermi_level_in_mid_gap_eV": 2.32, "growth_for_these_energies": {"favours_the_defect": "most", "chemical_potentials_from_elements_at_0_K_eV": {"S": -0.26, "Zn": -1.7}, "in_equilibrium_with": ["the phases into which the crystal would decompose, in its place", "elemental Se", "solid ZnS from the Materials Project"]}, "opposite_growth": {"chemical_potentials_from_elements_at_0_K_eV": {"S": -1.96, "Zn": 0.0}, "in_equilibrium_with": ["the phases into which the crystal would decompose, in its place", "elemental Zn", "solid ZnSe from the Materials Project"], "adds_to_formation_energy_eV": 3.4}, "unpaired_electrons": {"0": 0, "-1": 1, "-2": 0}}, "structure": {"cell": {"a": 3.903, "c": 6.411}, "sites": [["Zn", "1a", 0, 0, 0], ["Zn", "1b", "1/3", "2/3", 0.4775], ["Se", "1a", 0, 0, 0.6166], ["S", "1b", "1/3", "2/3", 0.1136]], "relaxed_in": "r²SCAN", "starting_structure": "a calculated one from the Open Quantum Materials Database"}, "ground_state": {"method": "r²SCAN", "program": "our DFT code", "energy_above_hull_meV_per_atom": 16, "magnetic_order": "none"}, "notes_on_the_results": {"notes": ["Charges from +4 to −2 were calculated, in a supercell of 48 atoms whose images lie 10.1 Å apart. There, at one mean-value k-point, away from Γ, VASP relaxed 26 defect structures with PBEsol, and then, with r²SCAN, the best at each charge that the defect held. A relaxation stops, often at its first step in the second functional, once it is predicted to gain under 4 meV more in the first or 8 meV in the second, and that gain is counted. One that runs out of steps may have up to 50 meV left. The size correction (after Kumagai and Oba) uses a static permittivity of 8.7 to 9.2 by axis. Of two sites it is on the one that is lowest at a charge of +4, by 0.57 eV in PBEsol. Its other charges were started only there, and on another site its levels may differ.", "Aligned by the mean electrostatic potential, HSE06's valence-band top lies 0.36 eV below r²SCAN's, and its conduction-band bottom 0.21 eV above r²SCAN's, whose gap is 2.08 eV with the supercell's settings. Unless it is said below, a deep level stays put while those edges move, so its depth changes by that edge's shift.", "The level (0/−1) isn't settled, since if the localised hole comes out too deep, it comes out too near the valence band. The crossing (0/−2) doesn't depend on that, and lies 1.48 eV above the valence-band top. At the level (−1/−2) the hole is localised on and around one S (one with 1 Zn neighbour). Its energy is taken from the orbital that it empties, in the distorted cell with that orbital filled, since r²SCAN would spread it out, and moves with the valence-band top from r²SCAN to HSE06. In our tests holes that spread this far over their neighbours came out 0.2 to 0.3 eV too deep in a cell of the usual size.", "At a charge of 0, it has 2 Se at 2.39 Å and 1 S at 2.44 Å, where Zn had 1 S at 2.33 Å and 3 Se at 2.42 Å (of which 1 Se is now 3.23 Å away), and lies 0.9 Å off the site. At a charge of −2, it has 1 S at 2.08 Å and 1 Zn at 2.26 Å, where Zn had 1 S at 2.33 Å and 3 Se at 2.42 Å (of which 3 Se are now 2.87 to 3.45 Å away), and lies 1.7 Å off the site, and one S atom has moved 0.9 Å away from the defect's site. At a charge of −1 the defect has the localised hole. 39% of its orbital is on one S, with 19% on one Se and 17% on another S nearby. The first S's bond to Zn, of 2.26 Å, lengthens by 0.03 Å. Of the atoms that hold it, one S and one Se close from 4.94 to 4.38 Å.", "These energies put the crystal 16 meV per atom above its competing phases of other formulas, which is within the functional's error, so it is taken as level with them, which narrows the chemical potentials' range or fixes them.", "The following capture's numbers are only for information, and aren't settled, since the carrier is loosely trapped, and in GaN such a one's emission came out 0.8 eV too low. At a charge of −1 the defect can capture an electron from the conduction-band bottom, which frees 0.77 eV. The atoms then move, by 7.7 amu^½ Å in mass-weighted distance, and give 0.47 eV to phonons, so the emission peaks at 0.31 eV. Of that relaxation, 0.16 eV is the correction for the cell's size, mostly for the ions' polarisation beyond it. The motion and its forces are only those within the cell. By the forces that set off that motion, the phonons' mean energy is 33 meV, and so the Huang–Rhys factor is 14. That makes the band 0.29 eV wide at half its height in the cold, and 0.39 eV at 300 K. The two states' parabolas cross 0.05 eV up, which is the classical barrier to capture without light. Any error in HSE06's gap passes into these energies.", "At a charge of +1, r²SCAN's own state would be stable. It is left out, since this method can't put a further hole's energy on the same footing as the trapped first one's, so the defect may well turn positive.", "These further numbers aren't settled. States at a charge of +2 and +1 aren't counted, since this method can't put a further, loosely held hole on the same footing as the trapped first one. If they are counted, then by r²SCAN's own states, at +2, +1, 0, −1 and −2, without the trapped one, (+2/+1) lies 0.17 eV above the valence-band top, and (+1/0) lies 0.61 eV above the valence-band top.", "A separate search, for the crystal's doping limits, found this defect lower, with a formation energy at the valence-band top of 1.79 eV at a charge of +2 and 1.95 eV at +1, though perhaps on another site. So a stable charge or a level may be missing or wrong here. By a count of its electrons it could be a donor, but no run at a positive charge gave a state that is counted. r²SCAN's valence band lies above HSE06's, and may cover a donor level. So any level near that band may be wrong, and a positive charge may be stable.", "These numbers aren't settled, and are only for information. Counted from the valence-band top, the runs put the level (0/−1) at 1.07 eV.", "Only the nearest neighbours are listed, so longer bonds may be left out. HSE06 often makes so wide a gap too narrow, by a few tenths of an eV or, in the widest, by over 2 eV, so levels may lie further from one edge or both than is given, and one just inside the true gap may be missed. The edges' error also passes into the formation energies of charged states, and of those with a shallow or localised carrier.", "The remaining notes are on the crystal's structure and ground state.", "Another structure of this formula, one from the Materials Project in space group P-4m2, lies 6 meV per atom below the crystal."]}, "run_times": {"this_property": ["Our DFT code, r²SCAN single point (4 atoms, 144 k-points): 4 s on 4 vCPUs (AMD EPYC).", "Our DFT code, HSE06 single point (4 atoms, 144 k-points): 11 s on 16 vCPUs (AMD EPYC).", "Our DFT code, r²SCAN single point with band energies (4 atoms, 288 k-points, bands at 4 k-points): 7 s on 4 vCPUs (AMD EPYC).", "Our DFT code, r²SCAN DFPT Γ-point phonons, permittivity and Born charges with their ground state (4 atoms, 240 k-points, further k-points of its own for the field's response): 36 s on 4 vCPUs (AMD EPYC).", "pydefect, finite-size charge corrections, 30 runs: 2 to 4 s each on 4 vCPUs, summing to 78 s.", "Its runs, timed or not, include those on the perfect crystal, and any on an element, but not those behind its hull of competing phases."]}}